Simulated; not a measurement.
{"formula": "NiInGaF6", "space_group": "P312", "property": "refractive index and optical absorption", "method": {"name": "r²SCAN+U by independent particles, moved to HSE06's gap, without excitons, local fields, phonons or spin–orbit coupling", "program": "dft", "known_error": "We have no test on magnets, and in our tests on 54 other crystals with direct gaps over 1.2 eV, it missed the refractive index measured below the gap by 3% on average."}, "notes": ["In a magnet one shift for all transitions is crude, and those within an ion's own shell, which colour many such crystals, are missing.", "Spin–orbit coupling, which is left out, may change the gap and this spectrum.", "The onsets share the error of HSE06's gap. In our tests on 44 magnetic insulators of 3d metals, HSE06 missed the measured gap, mostly an edge of absorption, by 0.7 eV on average, and was usually too wide.", "Coordinates of k are in the reciprocal axes of the conventional cell.", "The remaining notes are on the crystal's structure and ground state.", "In our tests on five chlorides and bromides, the gap in r²SCAN with a U was up to 1.5 eV too narrow. We have tested no fluoride, whose gap may be several eV too narrow.", "r²SCAN+U can choose the wrong magnetic order, or give one to a crystal that really has none."], "caution": "The crystal's structure or ground state is in some doubt; see the notes after the results.", "structure": {"cell": {"a": 5.212, "c": 6.013}, "sites": [["Ni", "1a", 0, 0, 0], ["In", "1d", "1/3", "2/3", 0.5], ["Ga", "1e", "2/3", "1/3", 0], ["F", "6l", 0.3492, 0.0475, 0.8231]], "relaxed_in": "r²SCAN+U (U = 2.4 eV on Ni)", "starting_structure": "a calculated one from the Alexandria database"}, "values": {"refractive_index_at_long_wavelengths": 1.61, "electronic_permittivity": 2.6, "refractive_index_at_589_nm": 1.65, "refractive_index_at_589_nm_by_polarisation": {"across c": 1.65, "along c": 1.63}, "birefringence_at_long_wavelengths": 0.016, "birefringence_at_589_nm": 0.022, "abbe_number": 25, "onset_of_direct_absorption_at_1_per_μm_eV": 4.46, "onset_above_band_gap_eV": 0.13, "onset_of_direct_absorption_at_10_per_μm_eV": 5.12, "direct_absorption_at_589_nm_per_μm": 0, "efficiency_of_an_ideal_solar_cell_0.5_μm_thick_by_direct_absorption_percent": 0.0}, "ground_state": {"method": "r²SCAN+U", "program": "dft", "energy_above_hull_meV_per_atom": 99, "magnetic_order": "ferromagnetic", "kind_of_order_is_decided_in_this_method": false}, "notes_on_the_results": {"notes": ["Every transition is moved up by 0.87 eV, which makes the least direct gap 4.44 eV, as in HSE06. The band gap in HSE06 is 4.34 eV, and without a phonon or the flip of a spin nothing is absorbed between the two.", "The transition across r²SCAN+U's least direct gap, at a point near k = (0.33, 0.33, 0.22), is weak: its Kane energy 2|p|²/m is 0.28 eV, as a mean over polarisations (0.42 across c and 0.00 along c). The first transition at that point whose mean Kane energy is 1 eV or more lies 0.95 eV higher.", "Some polarisation reaches 1 per μm at 4.45 eV, and at 4.65 eV all of them do, a spread of 0.20 eV. By axis, it is first reached at 4.45 eV across c and 4.65 eV along c.", "Up to 11 eV, the mean ε₂, smoothed, has 6 peaks, of which the lowest in energy and the most prominent are 0.59 at 4.8 eV, 3.6 at 5.8 eV, 1.7 at 8.1 eV and 1.8 at 9.0 eV.", "The remaining notes are on the crystal's structure and ground state.", "The lowest calculated mixture of competing phases rests on the fitted energy of Ni, with which that metal's compounds are usually off by 0.1 eV for each of its atoms, and seldom by over 0.3. Alloys and other metal-rich compounds of Ni are left out in r²SCAN+U, and one of them might lower the mixture.", "The magnetic order is undecided, since the lowest states are too close to rank with confidence.", "The gap depends on the order: in r²SCAN+U and on the same k-points, another state, with opposed spins and no net moment, has a gap that is 0.16 eV wider."]}, "run_times": {"this_property": ["HSE06 single point with band energies (9 atoms, 48 k-points, bands at 5 k-points, spin-polarised): 33 s on 16 vCPUs (AMD EPYC).", "r²SCAN+U single point with independent-particle optics, 2 runs (9 atoms, 288 k-points, spin-polarised): 57 s (1 k-point for the optics, 22 empty bands) and 9.7 min (35 empty bands) on 4 vCPUs (AMD EPYC).", "Together these used 51 vCPU-minutes."]}}